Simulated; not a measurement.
{"formula": "FeTe2", "space_group": "Pnnm", "property": "point defect", "of": {"defect": "Te vacancy"}, "method": {"name": "DD-RSH-CAM supercell at one k-point, with the atoms held where r²SCAN left them after a search in PBEsol, and corrected for its size", "program": "VASP 6.6.1, with our DFT code for the band gap and the permittivities, and pydefect 0.10.1 for the correction", "known_error": "Seven anion vacancies' levels were 0.2 eV from measured ones on average."}, "notes": ["Charges from +2 to −4 were calculated, in a supercell of 48 atoms whose images lie 10.5 Å apart. There, at one mean-value k-point, away from Γ, VASP relaxed 27 defect structures with PBEsol, and then, with r²SCAN, the best at each charge that the defect held. A relaxation stops, often at its first step in the second functional, once it is predicted to gain under 4 meV more in the first or 8 meV in the second, and that gain is counted. One that runs out of steps may have up to 50 meV left. The size correction (after Kumagai and Oba) uses a static permittivity of 21 to 32 by axis."], "caution": "Some of these results are doubtful; see the notes after them.", "values": {}, "structure": {"cell": {"a": 5.246, "b": 6.246, "c": 3.88}, "sites": [["Fe", "2a", 0, 0, 0], ["Te", "4g", 0.2241, 0.363, 0]], "relaxed_in": "r²SCAN", "starting_structure": "a calculated one from the Materials Project"}, "ground_state": {"method": "r²SCAN", "program": "our DFT code", "energy_above_hull_meV_per_atom": 25, "magnetic_order": "none"}, "notes_on_the_results": {"notes": ["VASP then ran DD-RSH-CAM on seven of the defect's structures and on the perfect cell, with the atoms held. Those are the states that were stable in r²SCAN or might become so, and the hybrid hasn't tested any other charge. The valence-band top is the perfect cell's highest level, moved by r²SCAN's step from its k-point to the true top, and the gap of 0.8 eV is DD-RSH-CAM's by our DFT code. These values leave out spin–orbit coupling, which narrows the ground state's gap by 0.02 eV. DD-RSH-CAM's share of exact exchange falls from 100% at short range to 5% at long range, which is the inverse of the crystal's electronic permittivity, and is half way between at 0.4 Å. Where a band edge is made of d levels whose shell isn't full, DD-RSH-CAM's gap can be far too wide: by 1 to 3 eV in the monoxides from MnO to NiO (Liu et al., 2020, J. Phys.: Condens. Matter 32, 015502). In our tests it is 0.7 eV too wide in TiO₂, whose shell is empty, and in LiCoO₂, whose cobalt has no moment, it is 6.5 eV where HSE06 gives 4.2.", "Its levels in DD-RSH-CAM aren't settled, since not every run finished soundly.", "Counting from the valence-band top, the study from r²SCAN's energies, in HSE06's gap of 1.1 eV, has (0/−1) not settled; (−1/−2) at 0.65 eV; (−2/−3) at 0.69 eV. That puts (−1/−2) 0.44 eV and (−2/−3) 0.40 eV below HSE06's conduction-band bottom.", "These further numbers aren't settled. By DD-RSH-CAM's own states, at +1, 0, −2, −3 and −4, (+1/−3) lies 0.17 eV above the valence-band top. The energy of so spread an electron depends on the cell. At its one k-point, the perfect crystal's lowest empty level lies 0.34 eV above the conduction-band bottom, and the electron gains up to 0.10 eV by exchange with itself. The energy of so spread a hole depends on the cell. At its one k-point, the perfect crystal's highest filled level lies 0.32 eV below the valence-band top, and the hole gains up to 0.10 eV by exchange with itself.", "The remaining notes are on the crystal's structure and ground state.", "In r²SCAN, a gap as narrow as this crystal's is often half the real one, or less."]}, "run_times": {"this_property": ["Our DFT code, r²SCAN DFPT permittivity and Born charges with their ground state (6 atoms, 200 k-points, further k-points of its own for the field's response): 18 s on 16 vCPUs (AMD EPYC).", "Our DFT code, RPA@r²SCAN dielectric matrix at one q-point with its ground state (6 atoms, 4 k-points, 1,141 empty bands, 150 eV screening cutoff): 9 s on 16 vCPUs (AMD EPYC).", "Our DFT code, DD-RSH-CAM single point, 2 runs (6 atoms, 175 k-points): 34 to 50 s each on 16 vCPUs.", "Our DFT code, DD-RSH-CAM's screened stand-in single point with band energies (6 atoms, 175 k-points, bands at 8 k-points): 3.0 min on 16 vCPUs (AMD EPYC).", "Our DFT code, r²SCAN single point (6 atoms, 72 k-points): 6 s on 4 vCPUs (AMD EPYC).", "Our DFT code, HSE06 single point with band energies (6 atoms, 175 k-points, bands at 8 k-points): 2.1 min on 16 vCPUs (AMD EPYC).", "Our DFT code, r²SCAN single point with band energies (6 atoms, 180 k-points, bands at 4 k-points): 8 s on 4 vCPUs (AMD EPYC).", "Our DFT code, r²SCAN DFPT Γ-point phonons, permittivity and Born charges with their ground state (6 atoms, 200 k-points, further k-points of its own for the field's response): 41 s on 16 vCPUs (AMD EPYC).", "pydefect, finite-size charge corrections, 36 runs: 2 to 3 s each on 4 vCPUs, summing to 81 s.", "Its runs, timed or not, include those on the perfect crystal, and the semilocal search for the defect's structures."]}}